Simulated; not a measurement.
{"formula": "Tl2Ba2CaCu2O8", "space_group": "I4/mmm", "property": "sound speeds, the Debye temperature, and rough estimates of the thermal conductivity", "method": {"name": "Christoffel's equation for sound, starting from the crystal as relaxed in revTPSS", "program": "VASP 6.6.1", "run_in": "revTPSS", "by_quantity": ["Debye temperature, longitudinal speed of sound, transverse speed of sound: revTPSS, from the elastic constants"], "in_general": "The elastic constants, from strained cells in the ground state's own method, give the speeds and the Debye temperature. Cahill's model gives the conductivity of a glass, and Slack's formula a rough one for the crystal, with no scattering calculated and the anharmonicity guessed from Poisson's ratio. In our test on 51 measured crystals, with r²SCAN's elastic constants, Slack's was typically off by a factor of 2.6, either way. The ground state's own program gives the stresses. Our own scripts fit the elastic constants to them, and apply the published formulas."}, "structure": {"cell": {"a": 3.844, "c": 29.89}, "sites": [["Tl", "4e", 0, 0, 0.2881], ["Ba", "4e", 0, 0, 0.117], ["Ca", "2a", 0, 0, 0], ["Cu", "4e", 0, 0, 0.4498], ["O", "4e", 0, 0, 0.2187], ["O", "4e", 0, 0, 0.3558], ["O", "8g", 0, 0.5, 0.0519]], "relaxed_in": "revTPSS", "starting_structure": "a calculated one from the Materials Project"}, "values": {"longitudinal_sound_speed_of_a_polycrystal_in_km/s": 4.58, "shear_sound_speed_of_a_polycrystal_in_km/s": 2.54, "Debye_mean_of_the_sound_speeds_in_km/s": 2.82, "highest_sound_speed_in_any_direction_in_km/s": 4.95, "lowest_sound_speed_in_any_direction_in_km/s": 2.32, "acoustic_impedance_of_a_polycrystal_in_MRayl": 33.7, "Debye_temperature_from_the_elastic_constants_in_K": 342, "least_lattice_thermal_conductivity_at_300_K_by_Cahill's_model_in_W/(m_K)": 0.82, "lattice_thermal_conductivity_at_300_K_by_Slack's_formula_in_W/(m_K)": null}, "notes_on_the_results": {"notes": ["Sound, from the elastic constants by VASP's revTPSS: in a polycrystal 4.58 km/s lengthwise and 2.54 in shear, from a bulk modulus of 90.8 GPa, a shear modulus of 47.6 GPa and a density of 7.36 g/cm³. Its acoustic impedance is 33.7 MRayl.", "The three waves' speeds in km/s are 4.83, 2.88 and 2.32 along a; 4.27, 2.32 and 2.32 along c. Over all directions they range from 2.32 to 4.95.", "Debye temperature: 342 K, from a mean speed of 2.82 km/s, which is over the single crystal's directions and weights the slowest waves most.", "Cahill's model gives 0.82 W/(m K) at 300 K for the conductivity that its lattice would have as a glass, which is roughly the least that it could have.", "In revTPSS it is a metal, whose electrons carry and scatter heat, so Slack's estimate is left out."]}, "run_times": {"this_calculation": ["The learned potential PET-OMat, finite-difference Hessian to precondition DFT's relaxation, 4 runs (15 atoms): 12 to 14 s each on 4 vCPUs (AMD EPYC), summing to 52 s.", "VASP, revTPSS relaxation in a fixed cell for the elastic constants, 4 runs (15 atoms, 15×15×15 k-mesh, 4 steps): 1.8 to 4.4 h each on 32 vCPUs, summing to 13 h.", "Together these used 401 vCPU-hours."]}}